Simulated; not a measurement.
{"formula": "ScPdAgAu", "space_group": "I-4m2", "property": "relaxed structure and formation energy", "method": {"name": "r²SCAN", "program": "our DFT code", "known_error": "On alloys and other crystals with few anions or none in our tests, it missed measured formation enthalpies by 0.05 eV per atom and volumes by 1.5% on average. Its competing phases and elements may have used any of our builds. Put on one zero, their energies agreed within 0.13 meV per atom in nine of ten, but about one magnetic run in fifty ended in another state."}, "notes": ["A learned potential took the relaxation's first steps, and DFT finished it. No distortion of lower symmetry was looked for, except any that an order of spins or orbitals brings, so the crystal may be unstable against one.", "The values with spin–orbit coupling rest on a further run, with no atom moved. All the others leave it out. In our tests on six compounds, our DFT code and VASP differed by 0.01 eV per atom on average in the coupling's effect on the formation energy.", "The hull is built from a list of measured and predicted phases of these elements, in the same method. Most of those were relaxed by a learned potential and then loosely by DFT, which in a few left the potential's cell as it was.", "In our tests the cohesive energies of 22 transition metals missed by 0.4 eV per atom on average, and a compound carries its elements' errors in proportion.", "The states at the Fermi level are averaged over about 0.1 eV.", "The formation energy is relative to hcp Sc (ferromagnetic in r²SCAN, unlike the real metal; the moments lower that metal by about 40 meV per Sc atom), fcc Pd (ferromagnetic in r²SCAN, unlike the real metal; the moments lower that metal by about 10 meV per Pd atom), fcc Ag and fcc Au.", "Our list of phases has no other structure of this formula, so none was compared."], "structure": {"cell": {"a": 4.072, "c": 8.201}, "sites": [["Sc", "2a", 0, 0, 0], ["Pd", "2c", 0, 0.5, 0.25], ["Ag", "2b", 0, 0, 0.5], ["Au", "2d", 0, 0.5, 0.75]], "relaxed_in": "r²SCAN", "before_relaxation": {"source": "a calculated one from the Alexandria database", "space_group": "I-4m2", "cell": {"a": 4.095, "c": 8.321}, "sites": [["Sc", "2a", 0, 0, 0], ["Pd", "2c", 0, 0.5, 0.25], ["Ag", "2b", 0, 0, 0.5], ["Au", "2d", 0, 0.5, 0.75]]}}, "values": {"formation_energy_eV_per_atom": -0.62, "energy_above_hull_meV_per_atom": 62, "cohesive_energy_eV_per_atom": 4.23, "band_gap_eV": 0.0, "states_at_fermi_level_per_eV_per_atom": 0.39, "unenhanced_sommerfeld_coefficient_mJ_per_K2_per_mol_of_atoms": 0.93, "density_g_per_cm3": 11.14, "volume_Å3_per_atom": 17.0, "magnetic_order": "none", "formation_energy_with_spin_orbit_eV_per_atom": -0.631, "band_gap_with_spin_orbit_eV": 0.0, "states_at_fermi_level_with_spin_orbit_per_eV_per_atom": 0.4, "dimensions_of_bonding": 3, "is_polar": false, "nearest_neighbours_Å": {"Pd–Au": 2.88, "Sc–Ag": 2.88}, "neighbours": {"Sc": "4 Ag at 2.88 Å, 4 Pd at 2.89 Å and 4 Au at 2.89 Å [cuboctahedron]", "Pd": "4 Au at 2.88 Å, 4 Sc at 2.89 Å and 4 Ag at 2.89 Å [cuboctahedron]", "Ag": "4 Sc at 2.88 Å, 4 Pd at 2.89 Å and 4 Au at 2.89 Å [cuboctahedron]", "Au": "4 Pd at 2.88 Å, 4 Sc at 2.89 Å and 4 Ag at 2.89 Å [cuboctahedron]"}, "lowest_mixture_of_other_formulas": [{"formula": "Sc2Pd5Ag", "space_group": "Pbam", "share_of_atoms": 0.4, "formation_energy_eV_per_atom": -0.818, "structure_is_from": "Alexandria"}, {"formula": "Sc2AgAu3", "space_group": "P4mm", "share_of_atoms": 0.3, "formation_energy_eV_per_atom": -0.749, "structure_is_from": "OQMD"}, {"formula": "ScAu2", "space_group": "I4/mmm", "share_of_atoms": 0.15, "formation_energy_eV_per_atom": -0.874, "structure_is_from": "the Materials Project"}, {"formula": "Ag", "share_of_atoms": 0.15}], "energy_above_that_mixture_meV_per_atom": 62}, "notes_on_the_results": {"notes": ["No lower state came from starting with parallel or opposed spins."]}, "run_times": {"relaxation_and_ground_state": ["The learned potential PET-MAD, first guess at the structure, which DFT may not use (4 atoms): 9 s on 4 vCPUs (AMD EPYC).", "Our DFT code, r²SCAN single point, 8 runs: from 6 s (4 atoms, 432 k-points, light settings) to 21 s (8 atoms, 216 k-points, spin-polarised, light settings) on 4 vCPUs (AMD EPYC), summing to 82 s.", "Our DFT code, r²SCAN single point (8 atoms, 288 k-points, spin-polarised, light settings): 12 s on 16 vCPUs (AMD EPYC).", "Our DFT code, r²SCAN relaxation (4 atoms, 600 k-points, 7 steps): 18 s on 4 vCPUs (AMD EPYC).", "Our DFT code, r²SCAN relaxation (4 atoms, 3,200 k-points, 5 steps): 16 s on 16 vCPUs (AMD EPYC).", "Our DFT code, r²SCAN single point with band energies (4 atoms, 800 k-points, bands at 278 k-points): 17 s on 4 vCPUs (AMD EPYC).", "Our DFT code, r²SCAN single point with density of states (4 atoms, 2,025 k-points): 18 s on 4 vCPUs (AMD EPYC).", "Our DFT code, r²SCAN+SOC single point with density of states (4 atoms, 2,025 k-points): 21 s on 16 vCPUs (AMD EPYC).", "Together these used 23 vCPU-minutes."]}}